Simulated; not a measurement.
{"formula": "C13H12ClN3O4", "space_group": "C2/c", "property": "effective masses", "method": {"name": "r²SCAN+rVV10 without spin–orbit coupling or phonons, as the bare bands' conductivity masses, averaged over each edge's carriers at 300 K", "program": "The DFT code and BoltzTraP2 26.3.1"}, "notes": ["A carrier's mass is the harmonic mean over directions.", "The distance to the next band is the least at one k-point, among the states within 0.1 eV of the edge.", "Values are capped at 50 mₑ. A heavier mass is only rough, and the interpolation's noise can make it far too light.", "Coordinates of k are in the reciprocal axes of the conventional cell."], "caution": "The crystal's structure or ground state is in some doubt; see the notes after the results.", "values": {"electron_mass_mₑ": 10, "electron_masses_by_direction_mₑ": {"along c": 3.6, "normal to the bc plane": "over 50", "along b": "over 50"}, "electron_density_of_states_mass_mₑ": 9.7, "effective_density_of_conduction_states_at_300_K_per_cm3": 7.6e+20, "conduction_bottom_at": "zone-boundary point k = (0.5, 0.5, 0)", "distance_to_the_next_conduction_band_eV": 0.21, "hole_mass_mₑ": 4.1, "hole_masses_by_direction_mₑ": {"along c": 1.4, "normal to the bc plane": "over 50", "along b": "over 50"}, "hole_density_of_states_mass_mₑ": 6.1, "effective_density_of_valence_states_at_300_K_per_cm3": 3.8e+20, "valence_top_at": "Γ", "distance_to_the_next_valence_band_eV": 0.09}, "structure": {"cell": {"a": 14.938, "b": 13.266, "c": 6.441, "beta": 101.27}, "sites": [["C", "4e", 0, 0.1649, 0.25], ["C", "8f", 0.0826, 0.0058, 0.2858], ["C", "8f", 0.0829, 0.1136, 0.2845], ["C", "8f", 0.1635, 0.0484, 0.8218], ["C", "8f", 0.1687, 0.1631, 0.3178], ["C", "8f", 0.2469, 0.0024, 0.356], ["C", "8f", 0.2483, 0.1101, 0.3511], ["H", "4e", 0, 0.2469, 0.25], ["H", "4e", 0, 0.8811, 0.25], ["H", "8f", 0.1136, 0.4895, 0.0772], ["H", "8f", 0.1618, 0.13, 0.8226], ["H", "8f", 0.1694, 0.2449, 0.3172], ["H", "8f", 0.1714, 0.378, 0.0704], ["H", "8f", 0.1863, 0.352, 0.625], ["O", "8f", 0.0213, 0.3933, 0.5817], ["O", "8f", 0.0776, 0.2672, 0.8353], ["N", "4e", 0, 0.9578, 0.25], ["N", "8f", 0.1734, 0.4517, 0.1085], ["Cl", "4e", 0, 0.669, 0.25]], "relaxed_in": "r²SCAN+rVV10", "starting_structure": "a measured one from the Crystallography Open Database"}, "ground_state": {"method": "r²SCAN+rVV10", "program": "dft", "energy_above_hull_meV_per_atom": 426, "magnetic_order": "none"}, "notes_on_the_results": {"notes": ["Electrons, whose edge lies at the zone-boundary point k = (0.5, 0.5, 0): 3.58 mₑ along c, 140 normal to the bc plane and 530 along b, with a harmonic mean of 10.4. Their density-of-states mass, with all bands and valleys, is 9.72 mₑ. At the edge's own wavevector, the next band lies 0.43 eV higher. Among the states within 0.1 eV of the edge, that vertical distance falls to about 0.21 eV.", "Holes, whose edge lies at Γ: 1.38 mₑ along c, 160 normal to the bc plane and 230 along b, with a harmonic mean of 4.08. Their density-of-states mass, with all bands and valleys, is 6.14 mₑ. At the edge's own wavevector, the next band lies 0.17 eV lower. Among the states within 0.1 eV of the edge, that vertical distance falls to about 0.09 eV.", "The remaining notes are on the crystal's structure and ground state.", "Its volume ends 6% smaller than in the measured structure from which it began. The calculation leaves out thermal and zero-point expansion.", "In our tests on crystals of molecules, so narrow a gap in r²SCAN+rVV10 was typically 25 to 40% narrower than HSE06's, which may itself be too narrow."], "on_the_method": {"known_error": "We have no test on crystals of molecules or on bands as narrow as its electrons' and holes', whose masses depend strongly on the functional, and whose real carriers often hop as small polarons."}}, "run_times": {"this_property": ["r²SCAN+rVV10 single point with band energies, 6 runs (66 atoms, 16 k-points): from 6 s (bands at 1 k-point) to 93 s (bands at 320 k-points) on 16 vCPUs, summing to 5.4 min.", "BoltzTraP2, band interpolation and Boltzmann transport (66 atoms, 5 bands, 494 irreducible k-points): 4 s on 4 vCPUs (AMD EPYC).", "Together these used 86 vCPU-minutes."]}}